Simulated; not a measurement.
{"formula": "CoIr5", "space_group": "C2/m", "property": "electric field gradients and quadrupole couplings", "method": {"name": "r²SCAN", "program": "dft", "known_error": "These runs use the DFT code's usual PAW data, as the ground state did."}, "notes": ["The gradients are for atoms at rest. Vzz is the tensor's principal value of largest size. A coupling is the size of eQVzz/h, for the isotope's tabulated quadrupole moment Q (Stone, IAEA, INDC(NDS)-0833, 2021). A site's number counts its element's sites in the structure's order.", "Spin–orbit coupling is left out, which can move the gradients at and beside Ir. In our tests it moved some heavy elements' by next to nothing, and Bi's in Bi₂Se₃ by over half.", "The gradients are those of the magnetic state, whose order, uneven filling of the orbitals or slight distortion can give a site a gradient or an asymmetry that the structure's symmetry forbids. Where it makes a site's atoms differ, the largest is given. An NQR line leaves out the hyperfine field of that order, which would split it.", "The remaining notes are on the crystal's structure and ground state.", "r²SCAN puts the magnetic metals Cr, Fe and Co too low in energy beside many of their compounds, so one that has been made can seem unstable, most of all where that element is among its competing phases.", "r²SCAN can give a metal moments that are too large, or that the real one lacks, and can choose the wrong order."], "caution": "Some of these results are doubtful; see the notes after them.", "values": {"sites": {"Co": {"Vzz_1e21_V_per_m2": 2.21, "asymmetry": 0.13, "isotope": "59Co", "quadrupole_coupling_size_MHz": 22.4, "highest_NQR_line_MHz": 4.8}, "Ir1": {"Vzz_1e21_V_per_m2": 4.53, "asymmetry": 0.46, "Vzz_axis": "along b (towards a neighbouring Ir)", "isotope": "191Ir", "quadrupole_coupling_size_MHz": 89.3, "highest_NQR_line_MHz": 46.2}, "Ir2": {"Vzz_1e21_V_per_m2": 3.1, "asymmetry": 0.57, "Vzz_axis": "at 90° to its shortest bond (to Ir)", "isotope": "191Ir", "quadrupole_coupling_size_MHz": 61.2, "highest_NQR_line_MHz": 32.2}, "Ir3": {"Vzz_1e21_V_per_m2": 1.59, "asymmetry": 0.52, "Vzz_axis": "at 86° to its shortest bond (to Ir)", "isotope": "191Ir", "quadrupole_coupling_size_MHz": 31.3, "highest_NQR_line_MHz": 16.3}}}, "structure": {"cell": {"a": 11.689, "b": 2.698, "c": 5.383, "beta": 103.24}, "sites": [["Co", "2a", 0, 0, 0], ["Ir", "2c", 0, 0, 0.5], ["Ir", "4i", 0.3343, 0, 0.6705], ["Ir", "4i", 0.3344, 0, 0.1648]], "relaxed_in": "r²SCAN", "starting_structure": "a calculated one from the Alexandria database"}, "ground_state": {"method": "r²SCAN", "program": "dft", "energy_above_hull_meV_per_atom": 16, "magnetic_order": "antiferromagnetic"}, "notes_on_the_results": {"notes": ["At Ir1, a coarser mesh of k-points changes the gradient by 9%.", "At Ir2, a coarser mesh of k-points changes the gradient by 12%.", "At Ir3, a coarser mesh of k-points changes the gradient by 24%.", "By Löwdin's projections in the DFT code, Ir1's d orbitals hold 7.87 electrons, and dxy + dx²−y² − (dxz + dyz)/2 − dz² is +0.10, with z along the axis of Vzz; Ir2's d orbitals hold 7.88 electrons, and dxy + dx²−y² − (dxz + dyz)/2 − dz² is −0.02, with z along the axis of Vzz; Ir3's d orbitals hold 7.90 electrons, and dxy + dx²−y² − (dxz + dyz)/2 − dz² is −0.04, with z along the axis of Vzz. These counts move charge from anions to cations, so they compare only between sites with like neighbours, and to about 0.03 electron. A positive imbalance makes Vzz more positive, but uneven p orbitals, which aren't counted, often outweigh it.", "The gradient at Ir1, Ir2 and Ir3 is less sure than the known error says.", "At Co, a coarser mesh of k-points may change the gradient by up to a quarter, or by 0.04 × 10²¹ V/m² where it is small."]}, "run_times": {"this_property": ["r²SCAN single point with electric field gradients (12 atoms, 1,152 k-points, spin-polarised): 3.1 min on 16 vCPUs (Intel Xeon).", "r²SCAN single point with electric field gradients on a coarser k-mesh as a check (12 atoms, 540 k-points, spin-polarised): 46 s on 16 vCPUs (Intel Xeon).", "r²SCAN single point (12 atoms, 540 k-points, spin-polarised): 46 s on 16 vCPUs (AMD EPYC).", "Together these used 75 vCPU-minutes."]}}